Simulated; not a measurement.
{"material": "amorphous Si₇₈Mg₂₂ oxynitride with 62% N", "family": "silicate glasses and oxynitrides", "design": {"base": "Si", "second": "Mg", "second_percent": 22, "third": null, "third_percent": 0, "fourth": null, "fourth_percent": 0, "nitrogen": 62}, "nominal_atomic_percent": {"Mg": 9.33, "N": 35.72, "O": 21.89, "Si": 33.07}, "method": "One cell of this glass, which learned potentials quenched from the melt and DFT then relaxed. One cell's values scatter about the glass's. Springs kept the hot anions from pairing. So fast a quench leaves more disorder than a real glass has, and the composition may really crystallise or unmix. VASP then calculated the cells in r²SCAN+rVV10 at one k-point, without spin. A cell counts as relaxed if no force is over 0.15 eV/Å. A learned potential proposes how the ions follow a strain or a field, and directions in which it slides are pinned. That can leave one cell's modulus a fifth too high. The moduli are Voigt's averages, an upper bound. Neighbours are counted within 1.32 times the cation's usual distance to its three nearest anions, and their means are over the cations. The mean bond length averages each kind of bond's median. The formation energy is from the elements' crystals and molecules, whose runs had their own cutoff and k-meshes, with no correction. The electrons' responses are plain r²SCAN's. The spectrum is of independent electrons on a finer mesh, with the empty bands raised by HSE06's shift. Tauc's line is fitted where α is 30,000 to 200,000 per cm, and no gap is given where it ends well below the cells' lowest transitions. The index is at 633 nm, from ε∞ in a finite field, with that spectrum's dispersion.", "check_against_measurements": {"summary": "Against measurements on dense films and bulk glasses of oxides and oxynitrides, this method's mean error, and its root-mean-square error in a change, were: density 1% low and 5% (45 cases); Young's modulus 18% low and 21% (29 cases); index 1% high and 3% (34 cases); dielectric constant κ 3% low and 37% (76 cases); Tauc gap 13% low and 23% (31 cases, and 1 with no value). Over amorphous materials of all sorts, they were 1% high and 2% for 50 bond lengths, and 1% high and 13% for 53 coordination numbers. No formation energy or thermal conductivity was compared.", "properties": {"density": {"bar": "met", "least_change_taken_as_resolved": "12%"}, "Young's modulus": {"bar": "missed, with an error in a change of 21% (23% among films), against a bar of 11% and 64% for predicting no change", "least_change_taken_as_resolved": "26%"}, "refractive index": {"bar": "missed, with an error in a change of 4.1% among films, against a bar of 3.5% and 19% for predicting no change", "least_change_taken_as_resolved": "7%"}, "dielectric constant κ": {"bar": "missed, with an error in a change of 37% (45% among films), against a bar of 15% and 90% for predicting no change", "least_change_taken_as_resolved": "45%"}, "Tauc gap": {"bar": "missed, with an error in a change of 23%, against a bar of 9% and 39% for predicting no change", "least_change_taken_as_resolved": "26%"}, "mean bond length": {"bar": "missed, with an error in a change of 2.7% among films, against a bar of 2% and 22% for predicting no change", "least_change_taken_as_resolved": "4%"}, "mean coordination number": {"bar": "missed, with an error in a change of 13% (15% among films), against a bar of 10% and 69% for predicting no change", "least_change_taken_as_resolved": "17%"}}}, "atoms_in_the_cell": {"Mg": 9, "N": 36, "O": 21, "Si": 33}, "density_g_per_cm3": 2.997, "youngs_modulus_gpa": 197.719, "mean_coordination": 4.262, "mean_bond_length_angstrom": 1.826, "formation_energy_ev_per_atom": -1.771, "static_dielectric_constant": 7.984, "refractive_index": 1.873, "tauc_gap_ev": 5.522, "bulk_modulus_gpa": 135.684, "shear_modulus_gpa": 78.639, "electronic_dielectric_constant": 3.43, "hse06_gap_between_levels_at_gamma_ev": 4.742, "failures": [], "structure_from_the_learned_potential": {"cubic_cell_side_angstrom": 10.333, "positions_angstrom": {"Mg": [[2.207, 1.708, 4.801], [7.298, 9.547, 9.234], [8.327, 1.884, 1.378], [5.705, 2.549, 3.304], [9.494, 7.279, 2.767], [3.684, 2.052, 7.197], [1.494, 6.718, 0.559], [5.08, 7.468, 0.697], [1.984, 8.55, 3.618]], "N": [[1.078, 9.78, 0.771], [1.769, 7.313, 5.536], [9.153, 3.645, 0.702], [1.388, 2.249, 1.141], [0.949, 3.606, 9.143], [6.199, 7.219, 5.265], [1.535, 4.68, 1.427], [2.966, 5.489, 8.473], [10.263, 8.709, 4.167], [5.31, 6.663, 2.532], [0.501, 6.323, 8.935], [0.616, 9.53, 6.87], [6.221, 9.127, 0.589], [8.016, 5.983, 9.486], [4.172, 7.874, 7.237], [9.852, 0.943, 2.807], [7.401, 3.506, 8.865], [3.188, 0.294, 6.133], [6.452, 1.07, 1.844], [3.84, 0.174, 0.986], [2.162, 0.37, 3.168], [10.107, 5.125, 3.991], [3.785, 2.639, 2.537], [5.85, 0.951, 9.246], [8.688, 4.314, 5.873], [9.401, 8.654, 9.175], [5.191, 6.052, 9.344], [3.186, 7.898, 10.113], [3.968, 8.443, 4.528], [4.039, 5.697, 5.61], [6.865, 2.121, 6.823], [6.384, 4.556, 4.186], [8.399, 0.674, 4.823], [1.33, 4.604, 6.511], [5.926, 9.874, 6.063], [6.808, 7.92, 8.01]], "O": [[8.359, 3.093, 3.461], [7.997, 5.924, 3.004], [9.349, 7.735, 6.51], [8.644, 0.264, 0.357], [6.678, 4.554, 1.203], [6.427, 5.308, 7.048], [6.072, 9.14, 3.319], [2.281, 4.611, 3.966], [9.504, 2.533, 7.4], [4.77, 3.29, 8.29], [0.287, 2.627, 4.883], [3.76, 3.831, 0.208], [8.347, 9.103, 2.55], [3.412, 3.06, 5.618], [0.115, 0.865, 9.095], [1.463, 6.918, 2.637], [1.677, 1.708, 7.37], [2.641, 10.161, 8.801], [9.826, 7.038, 0.896], [8.245, 10.157, 7.381], [4.644, 0.774, 3.945]], "Si": [[9.335, 1.952, 4.097], [5.505, 0.41, 0.462], [9.473, 6.939, 9.657], [1.208, 5.358, 3.02], [6.2, 2.352, 8.464], [3.646, 0.95, 2.563], [3.766, 7.032, 8.7], [0.039, 4.265, 5.473], [2.767, 3.34, 1.421], [5.418, 7.767, 3.817], [9.436, 9.02, 7.517], [8.095, 3.334, 7.199], [1.046, 0.781, 1.958], [9.212, 9.893, 3.703], [4.209, 4.588, 9.2], [2.812, 4.544, 5.506], [1.306, 5.076, 8.23], [0.465, 3.598, 0.497], [6.882, 9.699, 2.037], [6.443, 5.453, 2.594], [5.868, 8.242, 6.692], [2.008, 0.03, 7.303], [4.429, 10.027, 5.181], [0.444, 2.223, 8.32], [0.416, 8.196, 5.717], [3.378, 7.313, 5.795], [7.88, 4.441, 10.284], [7.324, 0.556, 6.212], [8.303, 4.672, 4.15], [5.768, 5.575, 5.538], [6.688, 6.309, 8.426], [2.701, 9.563, 10.326], [9.998, 9.997, 10.103]]}}, "structure_relaxed_by_dft": {"cubic_cell_side_angstrom": 10.324, "positions_angstrom": {"Mg": [[2.21, 1.704, 4.803], [7.294, 9.546, 9.225], [8.307, 1.888, 1.399], [5.693, 2.54, 3.313], [9.486, 7.274, 2.759], [3.7, 2.038, 7.192], [1.503, 6.714, 0.558], [5.078, 7.455, 0.694], [1.984, 8.545, 3.623]], "N": [[1.075, 9.766, 0.767], [1.761, 7.297, 5.529], [9.143, 3.641, 0.719], [1.381, 2.246, 1.153], [0.936, 3.608, 9.134], [6.19, 7.213, 5.262], [1.54, 4.68, 1.421], [2.966, 5.481, 8.475], [10.248, 8.697, 4.162], [5.295, 6.652, 2.531], [0.513, 6.334, 8.925], [0.607, 9.519, 6.861], [6.21, 9.122, 0.584], [8.017, 5.977, 9.483], [4.169, 7.862, 7.233], [9.84, 0.936, 2.807], [7.404, 3.505, 8.858], [3.181, 0.287, 6.124], [6.439, 1.066, 1.839], [3.828, 0.183, 0.977], [2.158, 0.363, 3.169], [10.099, 5.117, 3.977], [3.78, 2.635, 2.543], [5.836, 0.947, 9.222], [8.683, 4.329, 5.865], [9.382, 8.65, 9.172], [5.193, 6.049, 9.339], [3.186, 7.892, 10.109], [3.959, 8.432, 4.522], [4.04, 5.691, 5.605], [6.858, 2.128, 6.81], [6.381, 4.551, 4.186], [8.378, 0.672, 4.815], [1.34, 4.598, 6.504], [5.917, 9.866, 6.06], [6.813, 7.917, 8.004]], "O": [[8.346, 3.088, 3.456], [7.983, 5.925, 2.999], [9.332, 7.726, 6.503], [8.641, 0.287, 0.36], [6.67, 4.542, 1.203], [6.433, 5.304, 7.047], [6.067, 9.128, 3.314], [2.284, 4.611, 3.959], [9.498, 2.538, 7.373], [4.77, 3.292, 8.286], [0.297, 2.622, 4.868], [3.764, 3.823, 0.215], [8.337, 9.09, 2.539], [3.427, 3.051, 5.611], [0.121, 0.866, 9.078], [1.47, 6.922, 2.632], [1.682, 1.711, 7.354], [2.64, 10.147, 8.79], [9.827, 7.023, 0.899], [8.23, 10.156, 7.379], [4.632, 0.773, 3.946]], "Si": [[9.324, 1.947, 4.094], [5.492, 0.412, 0.453], [9.472, 6.935, 9.649], [1.213, 5.358, 3.01], [6.205, 2.354, 8.457], [3.64, 0.947, 2.559], [3.761, 7.027, 8.698], [0.047, 4.263, 5.464], [2.763, 3.333, 1.425], [5.409, 7.756, 3.814], [9.418, 9.013, 7.514], [8.086, 3.344, 7.186], [1.041, 0.772, 1.955], [9.195, 9.879, 3.699], [4.211, 4.587, 9.2], [2.82, 4.535, 5.497], [1.308, 5.075, 8.226], [0.463, 3.593, 0.5], [6.87, 9.689, 2.03], [6.426, 5.441, 2.594], [5.863, 8.234, 6.693], [2.003, 0.027, 7.296], [4.422, 10.011, 5.176], [0.445, 2.226, 8.302], [0.409, 8.184, 5.712], [3.37, 7.302, 5.791], [7.88, 4.437, 10.28], [7.309, 0.558, 6.205], [8.298, 4.674, 4.143], [5.768, 5.568, 5.537], [6.691, 6.308, 8.424], [2.696, 9.554, 10.321], [9.986, 9.994, 10.091]]}}, "run_times": ["melt and quench on the learned potential PET-MAD-S 1.6 (with VASP's single points, to correct its pressure), 6 runs (99 to 102 atoms): 3,018 to 4,022 s each on 4 vCPUs (Intel Xeon).", "r²SCAN+rVV10 relaxation in VASP, 6 runs (99 to 102 atoms): 152 to 387 s each on 16 vCPUs (AMD EPYC, Intel Xeon).", "r²SCAN response to a field in VASP, 4 runs (99 to 102 atoms): 890 to 1,543 s each on 16 vCPUs (AMD EPYC, Intel Xeon).", "r²SCAN+rVV10 force constants in VASP, 4 runs (99 to 102 atoms): 345 to 666 s each on 16 vCPUs (AMD EPYC, Intel Xeon).", "r²SCAN+rVV10 elastic constants in VASP, 6 runs (99 to 102 atoms): 526 to 995 s each on 16 vCPUs (AMD EPYC, Intel Xeon).", "HSE06 levels in VASP, 4 runs (99 to 102 atoms): 74 to 169 s each on 16 vCPUs (AMD EPYC, Intel Xeon).", "r²SCAN optical spectrum in VASP, 4 runs (99 to 102 atoms): 458 to 578 s each on 16 vCPUs (AMD EPYC, Intel Xeon)."]}